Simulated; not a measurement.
{"formula": "Ca3Ni2Ga4", "space_group": "C2/m", "property": "relaxed structure and formation energy", "method": {"name": "r²SCAN", "program": "dft", "known_error": "On alloys and other crystals with few anions or none in our tests, it missed measured formation enthalpies by 0.05 eV per atom and volumes by 1.5% on average. Its competing phases and elements may have used any of our builds. Put on one zero, their energies agreed within 0.13 meV per atom in nine of ten, but about one magnetic run in fifty ended in another state."}, "notes": ["A learned potential took the relaxation's first steps, and DFT finished it. No distortion of lower symmetry was looked for, except any that an order of spins or orbitals brings, so the crystal may be unstable against one.", "The hull is built from a list of measured and predicted phases of these elements, in the same method. Most of those were relaxed by a learned potential and then loosely by DFT, which in a few left the potential's cell as it was.", "In our tests the cohesive energies of 22 transition metals missed by 0.4 eV per atom on average, and a compound carries its elements' errors in proportion.", "The states at the Fermi level are averaged over about 0.1 eV.", "A label such as Ca1 counts that element's sites, in the structure's order.", "The formation energy is relative to fcc Ca, ferromagnetic fcc Ni and α-Ga.", "Our list of phases has no other structure of this formula, so none was compared."], "values": {"formation_energy_eV_per_atom": -0.481, "energy_above_hull_meV_per_atom": 49, "cohesive_energy_eV_per_atom": 3.47, "band_gap_eV": 0.0, "states_at_fermi_level_per_eV_per_atom": 0.48, "unenhanced_sommerfeld_coefficient_mJ_per_K2_per_mol_of_atoms": 1.13, "density_g_per_cm3": 4.7, "volume_Å3_per_atom": 20.3, "magnetic_order": "none", "dimensions_of_bonding": 3, "is_polar": false, "nearest_neighbours_Å": {"Ni–Ga": 2.36, "Ca–Ni": 3.03, "Ca–Ga": 3.08}, "neighbours": {"Ca1": "8 Ga (4 at 3.18, 2 at 3.20 and 2 at 3.29 Å) and 4 Ca at 3.71 Å", "Ca2": "4 Ni (1 at 3.03, 2 at 3.10 and 1 at 3.22 Å), 8 Ga at 3.08 to 3.24 Å and 3 Ca (1 at 3.47 and 2 at 3.71 Å)", "Ni": "4 Ga (2 at 2.36 and 2 at 2.40 Å), 4 Ca (1 at 3.03, 2 at 3.10 and 1 at 3.22 Å) and 2 Ni at 3.11 Å", "Ga1": "3 Ni (2 at 2.36 and 1 at 2.40 Å), 6 Ca at 3.15 to 3.29 Å and 1 Ga at 3.20 Å", "Ga2": "1 Ni at 2.40 Å, 2 Ga at 2.64 Å and 6 Ca at 3.08 to 3.20 Å"}, "lowest_mixture_of_other_formulas": [{"formula": "Ca3Ni4Ga4", "space_group": "I-43m", "share_of_atoms": 0.611, "formation_energy_eV_per_atom": -0.508, "structure_is_from": "the Materials Project"}, {"formula": "Ca3Ga5", "space_group": "Cmcm", "share_of_atoms": 0.222, "formation_energy_eV_per_atom": -0.588, "structure_is_from": "the Materials Project"}, {"formula": "CaGa", "space_group": "Cmcm", "share_of_atoms": 0.167, "formation_energy_eV_per_atom": -0.534, "structure_is_from": "the Materials Project"}], "energy_above_that_mixture_meV_per_atom": 49}, "structure": {"cell": {"a": 10.788, "b": 4.265, "c": 8.178, "beta": 103.88}, "sites": [["Ca", "2a", 0, 0, 0], ["Ca", "4i", 0.3885, 0, 0.308], ["Ni", "4i", 0.3053, 0, 0.6363], ["Ga", "4i", 0.1167, 0, 0.4108], ["Ga", "4i", 0.2751, 0, 0.918]], "relaxed_in": "r²SCAN", "before_relaxation": {"source": "a calculated one from the Alexandria database", "space_group": "C2/m", "cell": {"a": 10.615, "b": 4.363, "c": 8.227, "beta": 102.01}, "sites": [["Ca", "2a", 0, 0, 0], ["Ca", "4i", 0.3884, 0, 0.3047], ["Ni", "4i", 0.304, 0, 0.6293], ["Ga", "4i", 0.1118, 0, 0.4111], ["Ga", "4i", 0.2786, 0, 0.916]]}}, "notes_on_the_results": {"notes": ["The relaxed crystal is itself among the listed phases, one from Alexandria.", "No lower state came from starting with parallel or opposed spins."]}, "run_times": {"relaxation_and_ground_state": ["The learned potential PET-OMat, first guess at the structure, which DFT may not use (9 atoms): 10 s on 4 vCPUs (AMD EPYC).", "r²SCAN single point, 4 runs (9 atoms): from 14 s (192 k-points, light settings) to 17 s (240 k-points, light settings) on 4 vCPUs (AMD EPYC), summing to 64 s.", "r²SCAN single point, 9 runs: from 7 s (9 atoms, 192 k-points, spin-polarised, light settings) to 19 s (18 atoms, 96 k-points, spin-polarised, light settings) on 16 vCPUs (AMD EPYC), summing to 2.1 min.", "r²SCAN relaxation (9 atoms, 240 k-points, 6 steps): 15 s on 16 vCPUs (AMD EPYC).", "r²SCAN single point with band energies (9 atoms, 240 k-points, bands at 353 k-points): 20 s on 16 vCPUs (AMD EPYC).", "Together these used 48 vCPU-minutes."]}}